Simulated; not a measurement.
{"formula": "TaMnFeGe", "space_group": "F-43m", "property": "Seebeck coefficient against doping and temperature", "of": {"carriers": "holes"}, "method": {"name": "Boltzmann equation at a constant relaxation time, on HSE06's bands with spin–orbit coupling, as our own script fitted them to its levels and r²SCAN's", "program": "The DFT code and BoltzTraP2 26.3.1", "known_error": "In our tests on 16 doped crystals with gaps under 1 eV in r²SCAN, it missed 66 measured coefficients by 20 μV/K in the median, and nine in ten by under 70."}, "notes": ["BoltzTraP2 interpolated the bands from 112 k-points that symmetry leaves distinct, and misses further points near the edges by about 2 meV.", "In an intermetallic compound of a transition metal, HSE06 can make the gap far too wide.", "Each mass is that of one parabolic band with as many holes and the same conductivity or Seebeck coefficient.", "While one sign of carrier conducts, the coefficient depends on how the relaxation time changes with energy, and not on its length. The second set of values has scattering in proportion to the density of states, which in doped crystals missed measurements by more, nearly always falling short, and sometimes had the wrong sign.", "Doping only moves the Fermi level in the static crystal's bands, which is crude at 10²¹ per cm³. Phonon drag and polarons are left out, and whether the crystal can be so doped or so heated isn't calculated.", "The remaining notes are on the crystal's structure and ground state.", "r²SCAN puts the magnetic metals Cr, Fe and Co too low in energy beside many of their compounds, so one that has been made can seem unstable, most of all where that element is among its competing phases.", "In an intermetallic compound, boride, carbide or silicide of a transition metal, the gap in r²SCAN can be too wide as well as too narrow."], "caution": "Some of these results are doubtful; see the notes after them.", "structure": {"cell": {"a": 5.872}, "sites": [["Ta", "4a", 0, 0, 0], ["Mn", "4c", 0.25, 0.25, 0.25], ["Fe", "4d", 0.75, 0.75, 0.75], ["Ge", "4b", 0.5, 0.5, 0.5]], "relaxed_in": "r²SCAN", "starting_structure": "a calculated one from the Open Quantum Materials Database"}, "values": {"net_doping_per_cm3": [1e+18, 1e+19, 1e+20, 1e+21], "seebeck_coefficient_microvolt_per_K": {"300 K": [423, 239, 130, 55], "600 K": [593, 399, 232, 102], "900 K": [678, 489, 301, 144]}, "seebeck_coefficient_with_scattering_by_density_of_states_microvolt_per_K": {"300 K": [336, 150, 31, 25], "600 K": [457, 264, 105, 44], "900 K": [534, 349, 171, 61]}, "conductivity_over_relaxation_time_1e18_per_ohm_m_s": {"300 K": [0.046, 0.44, 3.7, 33], "600 K": [0.038, 0.37, 3.5, 32], "900 K": [0.034, 0.33, 3.2, 29]}, "undoped_seebeck_coefficient_microvolt_per_K": {"600 K": -452, "900 K": -320}, "undoped_seebeck_coefficient_with_scattering_by_density_of_states_microvolt_per_K": {"600 K": -518, "900 K": -497}, "undoped_conductivity_over_relaxation_time_1e18_per_ohm_m_s": {"600 K": 4.4e-05, "900 K": 0.0046}, "undoped_carriers_of_each_sign_per_cm3": {"600 K": 370000000000000.0, "900 K": 4.1e+16}, "fermi_level_below_the_valence_band_top_eV": {"300 K": [-0.06, 0.01, 0.11, 0.29], "600 K": [-0.2, -0.07, 0.06, 0.27], "900 K": [-0.37, -0.19, 0.0, 0.24]}, "conductivity_mass_in_electron_masses": {"300 K": [0.61, 0.64, 0.77, 0.85], "600 K": [0.75, 0.75, 0.8, 0.89], "900 K": [0.84, 0.85, 0.87, 0.98]}, "seebeck_mass_in_electron_masses": {"300 K": [0.58, 0.62, 1.1, 1.9], "600 K": [1.1, 1.1, 1.4, 1.8], "900 K": [1.5, 1.5, 1.6, 1.9]}, "highest_power_factor_over_relaxation_time_1e10_W_per_m_K2_s": {"300 K": 11, "600 K": 33, "900 K": 59}, "doping_at_that_power_factor_per_cm3": {"300 K": 6e+20, "600 K": 8e+20, "900 K": 1e+21}, "seebeck_coefficient_at_that_power_factor_microvolt_per_K": {"300 K": 75, "600 K": 114, "900 K": 144}, "with_a_coefficient_of_at_least_100_microvolt_per_K": {"highest_power_factor_over_relaxation_time_1e10_W_per_m_K2_s": {"300 K": 9.7}, "doping_at_that_power_factor_per_cm3": {"300 K": 3e+20}, "seebeck_coefficient_at_that_power_factor_microvolt_per_K": {"300 K": 101}}, "gap_of_these_bands_eV": 1.21}, "ground_state": {"method": "r²SCAN", "program": "dft", "energy_above_hull_meV_per_atom": 171, "magnetic_order": "none"}, "notes_on_the_results": {"notes": ["The bands are r²SCAN's, corrected by a fit to HSE06's own levels at 98 k-points. Near the edges the fit misses a point that is left out of it by about 16 meV, on average.", "The bands have a gap of 1.21 eV, against a gap of 0.52 eV in r²SCAN with spin–orbit coupling.", "Within 0.3 eV of their top, the valence bands have maxima at Γ (one valley) and at Γ (one valley, shared by 2 bands, 0.13 eV lower). Near the conduction band's bottom the fit misses one of HSE06's own levels by 74 meV.", "The undoped values hang on the gap, and the coefficient above all on the assumption that electrons and holes have the same relaxation time. At 600 and 900 K they hold only for a perfect crystal, since a real one's defects can outnumber so few carriers. At 600 K the coefficient can be tens of μV/K off, since the sums count no state over 18 kT from the Fermi level. At 300 K the gap is too wide for the sums to give them.", "The highest power factor is sought among the dopings of 10¹⁷ to 10²¹ per cm³ that give the coefficient the carriers' own sign, and leave the Fermi level within 0.5 eV of the gap. At 900 K it is still rising at one of those limits. At 300 K its coefficient is under 100 μV/K in size, so the carriers' own conduction of heat would leave a poor thermoelectric."]}, "run_times": {"this_property": ["r²SCAN+SOC single point with band energies, 7 runs (4 atoms, 7×7×7 k-mesh): from 8 s (bands at 12 k-points) to 14 s (bands at 60 k-points) on 4 vCPUs (AMD EPYC), summing to 69 s.", "Gaussian-process model of a hybrid's correction to the bands, 5 runs: 1 to 3 s each on 4 vCPUs, summing to 9 s.", "HSE06+SOC single point with band energies, 4 runs (4 atoms, 5×5×5 k-mesh, light settings): from 32 s (bands at 20 k-points) to 41 s (bands at 28 k-points) on 16 vCPUs, summing to 2.4 min.", "BoltzTraP2, band interpolation and Boltzmann transport (4 atoms, 12 bands, 112 irreducible k-points): 20 s on 4 vCPUs (AMD EPYC).", "BoltzTraP2, band interpolation and search for valleys (4 atoms, 12 bands, 112 irreducible k-points): 23 s on 4 vCPUs (AMD EPYC).", "Together these used 47 vCPU-minutes."]}}